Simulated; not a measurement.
{"formula": "LaPd2Si2", "space_group": "I4/mmm", "property": "surface energy and work function", "of": {"face": "(0 0 1)", "termination": "half a plane of La, with Si at 1.21 Å beneath it as cut"}, "method": {"name": "r²SCAN on a slab", "program": "dft", "known_error": "In our r²SCAN tests, work functions were 0.2 eV too low on average and up to 0.7 (37 faces of 16 crystals), and five elements' mean surface energies within 21% of measurement; compounds' are untested."}, "notes": ["The surface stress is rough: in our test on one face of a metal, it went from 0.8 to 1.9 N/m with the mesh and the thickness.", "The cut leaves half of one plane on each side, and a face that ends in a whole plane can have very different values.", "The cut breaks 21.7 La–Pd (3.28 Å), 21.7 La–Si (3.27 Å) and 5.4 Si–Si (2.41 Å) bonds per nm², for the two new faces together.", "The slab is bare and stoichiometric. A learned potential (PET-OMat) chose its cut and starting positions, from which r²SCAN relaxed it. A reconstruction may have been missed, and no other thickness was tried."], "structure": {"cell": {"a": 4.293, "c": 9.927}, "sites": [["La", "2a", 0, 0, 0], ["Pd", "4d", 0, 0.5, 0.25], ["Si", "4e", 0, 0, 0.3786]], "relaxed_in": "r²SCAN", "starting_structure": "a calculated one from the Materials Project", "slab": {"atoms": 30, "thickness_A": 14.9, "surface_cell": {"a": 4.29, "b": 8.59, "gamma": 90.0}}}, "values": {"surface_energy_J_per_m2": 1.53, "work_function_eV": 2.33, "tensile_surface_stress_averaged_over_directions_N_per_m": 1.1, "outer_atoms_move_out_from_slab_middle_A": {"La": -0.24}}, "ground_state": {"method": "r²SCAN", "program": "dft", "energy_above_hull_meV_per_atom": 0, "magnetic_order": "none"}, "notes_on_the_results": {"notes": ["Another cut of this face gives 1.51 J/m², as the mean of its two sides."]}, "run_times": {"this_property": ["The learned potential PET-OMat, first guess at the structure, which DFT may not use (5 atoms): 10 s on 4 vCPUs (AMD EPYC).", "The learned potential PET-OMat, screening and relaxations of candidate slabs, 4 runs (at most 112 atoms): from 26 s (1 face) to 2.0 min (13 faces) on 16 vCPUs, summing to 3.8 min.", "r²SCAN relaxation in a fixed cell, 5 runs (cell with vacuum): from 14 s (15 atoms, 81 k-points, 5 steps) to 67 s (40 atoms, 35 k-points, 5 steps) on 16 vCPUs (AMD EPYC), summing to 3.5 min.", "r²SCAN single point, 6 runs: from 32 s (10 atoms, 1,274 k-points) to 72 s (40 atoms, 70 k-points, cell with vacuum) on 16 vCPUs (AMD EPYC), summing to 5.2 min.", "r²SCAN single point, 4 runs: from 46 s (5 atoms, 2,873 k-points) to 61 s (5 atoms, 2,275 k-points) on 4 vCPUs (AMD EPYC), summing to 3.5 min.", "Together these used 3.5 vCPU-hours.", "These runs were for 5 cuts of its faces together."]}}